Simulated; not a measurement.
{"formula": "Ba4Nd2Cu2O9", "space_group": "P-4n2", "property": "dielectric response", "method": {"name": "r²SCAN finite displacements for the vibrations and the Born charges, by forces and Berry phases, and PBEsol+U (U = 7 eV on Cu) perturbation theory for the electronic permittivity, at 0 K, in its magnetic order", "program": "our DFT code", "known_error": "In our tests on magnetic insulators, nearly all with a U, PBEsol's electronic permittivity on its own structures was typically 17% above the measured one (17 crystals, whose mean errors ran from 5 to 40%), and in CrN, where it stood in as it does here, both permittivities were about 35% above those of one measured film, but no tested crystal had 4f in the core."}, "notes": ["The indices and the reflectance, at normal incidence, hold well below the gap and above the vibrations, and the polarisability is by Clausius and Mossotti's relation. A single permittivity is a mean over directions, and the single index and the reflectance follow from the mean electronic permittivity. The principal indices are listed lowest first, and the birefringence is their spread.", "Tensors have x along a and y in the plane of a and b, and a Born tensor is that of the atom at its site's listed position, with a row for each direction of the field. An element's sites are numbered in the structure's order.", "The listed frequencies are harmonic, at Γ and transverse, with each degenerate set given once, and a negative one is imaginary. Stability away from Γ wasn't calculated.", "The remaining notes are on the crystal's structure and ground state.", "Nd is calculated as trivalent, with its 4f electrons held in the core, so their moment and levels are left out. Its PAW file is pslibrary's, regenerated with an added f projector that was set by agreement with VASP.", "r²SCAN can choose the wrong magnetic order, or give one to a crystal that really has none."], "caution": "Some of these results are doubtful; see the notes after them.", "structure": {"cell": {"a": 11.981, "c": 3.869}, "sites": [["Ba", "8i", 0.1126, 0.1706, 0.7572], ["Nd", "4f", 0.3892, 0.1108, 0.25], ["Cu", "4f", 0.1012, 0.3988, 0.25], ["O", "2a", 0, 0, 0], ["O", "4f", 0.2539, 0.2461, 0.25], ["O", "4g", 0.4065, 0.9065, 0.25], ["O", "8i", 0.0231, 0.7107, 0.2505]], "relaxed_in": "r²SCAN", "starting_structure": "a measured one from the Crystallography Open Database"}, "values": {"static_permittivity": null, "electronic_permittivity": 5.58, "ionic_permittivity": null, "refractive_index": 2.36, "principal_refractive_indices": [2.218, 2.218, 2.625], "birefringence": 0.407, "reflectance_below_the_gap": 0.164, "electronic_polarisability_Å3_per_formula_unit": 40.0, "static_permittivity_tensor": null, "electronic_permittivity_tensor": [[4.92, 0, 0], [0, 4.92, 0], [0, 0, 6.89]], "born_charges_e": [{"site": "Ba", "mean": 2.75, "tensor": [[2.76, 0.03, -0.1], [-0.27, 3.01, -0.16], [-0.08, -0.18, 2.48]]}, {"site": "Nd", "mean": 3.77, "tensor": [[3.69, -0.19, 0], [-0.19, 3.69, 0], [0, 0, 3.92]]}, {"site": "Cu", "mean": 1.61, "tensor": [[1.27, 0.31, 0], [0.31, 1.27, 0], [0, 0, 2.28]]}, {"site": "O1", "mean": -2.7, "tensor": [[-3.04, -0.22, 0], [0.22, -3.04, 0], [0, 0, -2.02]]}, {"site": "O2", "mean": -2.67, "tensor": [[-2.79, 0.72, -0.02], [0.72, -2.79, -0.02], [-0.04, -0.04, -2.44]]}, {"site": "O3", "mean": -2.18, "tensor": [[-1.8, -0.1, 0.01], [-0.1, -1.8, -0.01], [-0.02, 0.02, -2.93]]}, {"site": "O4", "mean": -2.34, "tensor": [[-2.31, -0.12, -0.01], [-0.01, -2.31, 0.02], [0.01, 0.02, -2.39]]}], "infrared_active_frequencies_cm-1": [-14, 59, 60, 73, 85, 92, 93, 96, 115, 124, 131, 139, 140, 152, 155, 171, 176, 198, 223, 224, 239, 256, 258, 293, 294, 298, 299, 325, 326, 361, 372, 373, 404, 437, 442, 468, 478, 572, 574], "permittivity_that_each_adds": null, "other_optical_frequencies_cm-1": [58, 65, 67, 76, 79, 82, 89, 118, 119, 120, 128, 133, 155, 158, 159, 179, 184, 184, 209, 257, 309, 324, 326, 330, 335, 342, 345, 379, 392, 443, 445, 468, 469, 513, 574], "highest_polar_longitudinal_frequency_cm-1": 599}, "ground_state": {"method": "r²SCAN", "program": "our DFT code", "energy_above_hull_meV_per_atom": 0, "magnetic_order_without_4f_moments": "antiferromagnetic"}, "notes_on_the_results": {"notes": ["Perturbation theory here doesn't take r²SCAN with spin, so the electronic permittivity is PBEsol+U's, on the same structure. HSE06 gave no electronic permittivity. One of its runs stopped before its end. So PBEsol stood in for HSE06, with a U of 7 eV on Cu. In our tests PBEsol+U's value was 8 to 34% above HSE06's in seven magnets, and 81% in one with a narrow gap, so it doesn't compare well with another crystal's in HSE06.", "The static permittivity is too unsure to count as a result. A polar vibration, at 14i cm⁻¹, is too near zero to tell whether the crystal would distort, since for such a vibration a real frequency under 49 cm⁻¹ can't be told from an imaginary one. From the electrons and the real vibrations alone, the static permittivity would be 16.7 in the plane of a and b and 19.5 along c, with a mean of 17.7. That leaves out a polar vibration that came out imaginary or at zero, so a real crystal's value may be far higher for a field along that vibration's dipole.", "The lowest optical vibration's kinetic energy is 66% Ba and 25% O, and the highest one's 87% O and 13% Cu.", "By site, the lowest vibration's kinetic energy is 66% Ba and 18% O1.", "With so narrow a gap the electronic permittivity can be far off.", "Whether it has a gap depends on its magnetic state, since it is a metal in at least one other that was tried.", "A comparison in PBEsol, with a U of 7 eV on Cu, on the crystal relaxed again, gave no result. One of its runs stopped before its end. That relaxation, and any run in PBEsol with phonons or Berry phases, count in this record's times, but not in its values.", "The remaining notes are on the crystal's structure and ground state.", "Without a U, the gap in r²SCAN of a compound with moments on an open d shell can be several times too narrow."]}, "run_times": {"this_property": ["Our DFT code, r²SCAN finite-difference Γ-point phonons with their ground state (68 atoms, 24 k-points, spin-polarised): 3.0 h on 16 vCPUs (AMD EPYC).", "Our DFT code, r²SCAN single point with Berry-phase polarisation, 27 runs (68 atoms, 5×5×5 k-mesh, spin-polarised): 3.6 to 18 min each on 16 vCPUs, summing to 4.0 h.", "Our DFT code, HSE06 single point, unfinished (68 atoms, 3×3×3 k-mesh, spin-polarised): 5.0 h on 16 vCPUs (AMD EPYC).", "Our DFT code, PBEsol+U single point, 4 runs (68 atoms, spin-polarised): from 47 s (3×3×3 k-mesh) to 2.2 min (45 k-points) on 16 vCPUs, summing to 5.2 min.", "Our DFT code, PBEsol+U search for the lowest filling of the orbitals (68 atoms, 3 k-points, spin-polarised, light settings): 40 s on 4 vCPUs (AMD EPYC).", "Our DFT code, PBEsol+U single point with band energies, 4 runs (68 atoms, 45 k-points, spin-polarised): from 4.5 min (bands at 24 k-points) to 8.3 min (bands at 22 k-points) on 16 vCPUs, summing to 27 min.", "Our DFT code, PBEsol+U DFPT permittivity and Born charges with their ground state (68 atoms, 24 k-points, 128-point k-mesh for the field's response in a reduced basis, spin-polarised): 58 min on 32 vCPUs (Intel Xeon).", "Our DFT code, PBEsol+U relaxation (68 atoms, 3×3×3 k-mesh, spin-polarised, 9 steps): 6.3 min on 16 vCPUs (AMD EPYC).", "Our DFT code, PBEsol+U DFPT Γ-point phonons, permittivity and Born charges with their ground state, unfinished (68 atoms, 24 k-points, spin-polarised): 8.3 h on 32 vCPUs (AMD EPYC).", "Together these used 499 vCPU-hours."]}}